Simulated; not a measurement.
{"series": "Guests on O's site in BeO (P6_3mc)", "what_changes": "the guest", "about": "These values are gathered from the members' own records, and the series may have further members that aren't given here. A pair of members is compared in the methods that have both. The methods disagree on it if two put it in opposite orders, each by more than any stated margin, and it's otherwise too close to tell if one is within that margin. Signs are counted likewise. A percentage is null where the mean size is within the margin. Agreement between methods doesn't show that they're right.", "quantities": [{"quantity": "the donor level, at which it stops being positive, in eV below the conduction-band bottom", "methods_and_checks": ["Each member is one guest atom in a supercell at one k-point, corrected for the cell's size, and usually by a larger cell in r²SCAN, which in narrow gaps has four. With VASP its structures were searched for in PBEsol and relaxed in r²SCAN, with rVV10 where that is named. The hybrids HSE06 and DD-RSH-CAM, in our DFT code, start mainly from those and from each other's, and r²SCAN's levels are set against HSE06's band edges, so the three aren't independent. Spin–orbit coupling is left out. Where an element has several sites, members may be on different ones. A value that isn't settled is left out, and the members' own records have further doubts. On 104 measured levels r²SCAN was 14% of the gap off on average, which passed our mark. It missed on 3d metals on a site and in Ge. On 105 measured levels HSE06 was 13% of the gap off on average, which passed our mark. It missed on 3d metals on a site, on interstitials and in Ge. On 98 measured levels DD-RSH-CAM was 16% of the gap off on average, which passed our mark. It missed on 3d metals on a site, on interstitials, in Ge, on single acceptors, on interstitial hydrogen and on 3d metals. The tests of the method as it's run here weren't blind: the calculation, and our rules for which values count, were refined after results on those cases had been seen, though nothing was fitted to them. In earlier blind tests against measurement, all three passed our mark on hydrogen and missed it on single donors, and r²SCAN passed it on 3d metals and missed it on single acceptors. A level in the gap is never negative, so the tally of signs says nothing here."], "members": [{"member": "H", "note": "It is (+1/−1) in each method.", "r²SCAN": 2.35, "HSE06": 2.49, "DD-RSH-CAM": 3.03}, {"member": "C", "r²SCAN": 6.44, "HSE06": 6.63, "DD-RSH-CAM": 7.21}, {"member": "N", "r²SCAN": 8.13, "HSE06": 8.29, "DD-RSH-CAM": 8.84}, {"member": "F", "note": "It is (+1/−1) in each method. HSE06 isn't given the part of the larger supercell's change that it has already gained.", "r²SCAN": 1.59, "HSE06": 1.79, "DD-RSH-CAM": 2.42}, {"member": "Si", "r²SCAN": 4.6, "HSE06": 4.73, "DD-RSH-CAM": 5.4}, {"member": "P", "note": "It was also given starting structures that our other runs suggested, which other members may have lacked.", "r²SCAN": 6.44, "HSE06": 6.41, "DD-RSH-CAM": 7.08}, {"member": "S", "note": "It is (+2/0) in DD-RSH-CAM. It was also given starting structures that our other runs suggested, which other members may have lacked.", "r²SCAN": 7.77, "HSE06": 8.03, "DD-RSH-CAM": 8.73}, {"member": "Cl", "note": "It is (+1/−1) in HSE06 and DD-RSH-CAM.", "r²SCAN": 1.11, "HSE06": 1.28, "DD-RSH-CAM": 1.86}, {"member": "As", "r²SCAN": 5.74, "HSE06": 5.93, "DD-RSH-CAM": 6.63}, {"member": "Se", "r²SCAN": 7.14, "HSE06": 7.35, "DD-RSH-CAM": 8.12}, {"member": "Br", "note": "It is (+1/−1) in HSE06 and DD-RSH-CAM.", "r²SCAN": 1.19, "HSE06": 1.32, "DD-RSH-CAM": 1.9}], "agreement": {"margin": 0.05, "all methods": {"on_each_member's_sign": {"agree": 11, "disagree": 0}, "on_each_pair's_order": {"agree": 53, "disagree": 0, "too_close_to_tell": 2}}, "HSE06 against r²SCAN": {"on_each_member's_sign": {"agree": 11, "disagree": 0}, "on_each_pair's_order": {"agree": 53, "disagree": 0, "too_close_to_tell": 2}, "mean_difference": 0.159, "mean_absolute_difference_as_percent_of_the_mean_size": 3.4, "mean_absolute_difference_in_changes_between_members_as_percent_of_their_mean_size": 2.4}, "DD-RSH-CAM against r²SCAN": {"on_each_member's_sign": {"agree": 11, "disagree": 0}, "on_each_pair's_order": {"agree": 53, "disagree": 0, "too_close_to_tell": 2}, "mean_difference": 0.793, "mean_absolute_difference_as_percent_of_the_mean_size": 16.6, "mean_absolute_difference_in_changes_between_members_as_percent_of_their_mean_size": 4.1}}}, {"quantity": "the acceptor level, at which it turns negative, in eV above the valence-band top", "methods_and_checks": ["Each member is one guest atom in a supercell at one k-point, corrected for the cell's size, and usually by a larger cell in r²SCAN, which in narrow gaps has four. With VASP its structures were searched for in PBEsol and relaxed in r²SCAN, with rVV10 where that is named. The hybrids HSE06 and DD-RSH-CAM, in our DFT code, start mainly from those and from each other's, and r²SCAN's levels are set against HSE06's band edges, so the three aren't independent. Spin–orbit coupling is left out. Where an element has several sites, members may be on different ones. A value that isn't settled is left out, and the members' own records have further doubts. On 104 measured levels r²SCAN was 14% of the gap off on average, which passed our mark. It missed on 3d metals on a site and in Ge. On 105 measured levels HSE06 was 13% of the gap off on average, which passed our mark. It missed on 3d metals on a site, on interstitials and in Ge. On 98 measured levels DD-RSH-CAM was 16% of the gap off on average, which passed our mark. It missed on 3d metals on a site, on interstitials, in Ge, on single acceptors, on interstitial hydrogen and on 3d metals. The tests of the method as it's run here weren't blind: the calculation, and our rules for which values count, were refined after results on those cases had been seen, though nothing was fitted to them. In earlier blind tests against measurement, all three passed our mark on hydrogen and missed it on single donors, and r²SCAN passed it on 3d metals and missed it on single acceptors. A level in the gap is never negative, so the tally of signs says nothing here."], "members": [{"member": "H", "note": "It is (+1/−1) in each method.", "r²SCAN": 7.22, "HSE06": 7.07, "DD-RSH-CAM": 8.63}, {"member": "B", "r²SCAN": 5.55, "HSE06": 5.38, "DD-RSH-CAM": 6.84}, {"member": "C", "r²SCAN": 4.36, "HSE06": 4.2, "DD-RSH-CAM": 5.66}, {"member": "N", "r²SCAN": 2.84, "HSE06": 2.68, "DD-RSH-CAM": 4.23}, {"member": "F", "note": "It is (+1/−1) in each method. HSE06 isn't given the part of the larger supercell's change that it has already gained.", "r²SCAN": 7.98, "HSE06": 7.78, "DD-RSH-CAM": 9.24}, {"member": "Si", "r²SCAN": 5.89, "HSE06": 5.72, "DD-RSH-CAM": 7.16}, {"member": "P", "note": "It was also given starting structures that our other runs suggested, which other members may have lacked.", "r²SCAN": 4.52, "HSE06": 4.34, "DD-RSH-CAM": 5.74}, {"member": "S", "note": "It is (0/−2) in each method. It was also given starting structures that our other runs suggested, which other members may have lacked.", "r²SCAN": 9.11, "HSE06": 8.93, "DD-RSH-CAM": 10.43}, {"member": "Cl", "note": "It is (+1/−1) in HSE06 and DD-RSH-CAM.", "r²SCAN": 8.48, "HSE06": 8.28, "DD-RSH-CAM": 9.8}, {"member": "As", "r²SCAN": 4.82, "HSE06": 4.63, "DD-RSH-CAM": 6.04}, {"member": "Se", "note": "It is (0/−2) in each method.", "r²SCAN": 8.96, "HSE06": 8.76, "DD-RSH-CAM": 10.21}, {"member": "Br", "note": "It is (+1/−1) in HSE06 and DD-RSH-CAM.", "r²SCAN": 8.47, "HSE06": 8.25, "DD-RSH-CAM": 9.76}], "agreement": {"margin": 0.05, "all methods": {"on_each_member's_sign": {"agree": 12, "disagree": 0}, "on_each_pair's_order": {"agree": 65, "disagree": 0, "too_close_to_tell": 1}}, "HSE06 against r²SCAN": {"on_each_member's_sign": {"agree": 12, "disagree": 0}, "on_each_pair's_order": {"agree": 65, "disagree": 0, "too_close_to_tell": 1}, "mean_difference": -0.182, "mean_absolute_difference_as_percent_of_the_mean_size": 2.8, "mean_absolute_difference_in_changes_between_members_as_percent_of_their_mean_size": 1.0}, "DD-RSH-CAM against r²SCAN": {"on_each_member's_sign": {"agree": 12, "disagree": 0}, "on_each_pair's_order": {"agree": 65, "disagree": 0, "too_close_to_tell": 1}, "mean_difference": 1.3, "mean_absolute_difference_as_percent_of_the_mean_size": 19.9, "mean_absolute_difference_in_changes_between_members_as_percent_of_their_mean_size": 2.7}}}, {"quantity": "formation energy from the elements at 0 K, with the Fermi level in mid-gap, in eV", "methods_and_checks": ["The guest comes from its element at 0 K, and any atom that it replaces returns to its own, so no compound limits their chemical potentials. The Fermi level is in the middle of HSE06's gap, and each method has its own lowest charge there. The elements have r²SCAN's structures and magnetic orders in each method, but for weak moments and moves worth under 0.05 eV, and any change that r²SCAN found in a larger supercell is added in each. Unless it's noted otherwise, the r²SCAN and rev-vdW-DF2 values are VASP's, shifted by our DFT code's difference from it on single points in r²SCAN. The HSE06 value comes from the same code and supercells as its levels, with no dispersion forces. The rev-vdW-DF2 value comes from single points in VASP on r²SCAN's structures and spins, at each charge within 0.5 eV of the lowest in r²SCAN. HSE06's and rev-vdW-DF2's formation energies haven't been checked against measurements."], "members": [{"member": "H", "r²SCAN": 6.71, "HSE06": 6.55, "rev-vdW-DF2": 6.7}, {"member": "B", "r²SCAN": 12.38, "rev-vdW-DF2": 12.32}, {"member": "C", "r²SCAN": 10.37, "rev-vdW-DF2": 10.36}, {"member": "N", "r²SCAN": 4.41, "HSE06": 4.27, "rev-vdW-DF2": 4.33}, {"member": "F", "note": "HSE06 isn't given the part of the larger supercell's change that it has already gained.", "r²SCAN": 1.45, "HSE06": 1.51, "rev-vdW-DF2": 1.68}, {"member": "P", "note": "It was also given starting structures that our other runs suggested, which other members may have lacked.", "r²SCAN": 11.24, "HSE06": 10.71, "rev-vdW-DF2": 11.02}, {"member": "S", "note": "It was also given starting structures that our other runs suggested, which other members may have lacked.", "r²SCAN": 6.64, "HSE06": 6.3, "rev-vdW-DF2": 6.57}, {"member": "Cl", "r²SCAN": 6.28, "HSE06": 6.21, "rev-vdW-DF2": 6.27}, {"member": "As", "note": "The charge in mid-gap is 0 in r²SCAN, −1 in HSE06, −1 in rev-vdW-DF2.", "r²SCAN": 12.81, "HSE06": 12.31, "rev-vdW-DF2": 12.68}, {"member": "Se", "r²SCAN": 8.96, "HSE06": 8.54, "rev-vdW-DF2": 8.96}, {"member": "Br", "r²SCAN": 8.82, "HSE06": 8.52, "rev-vdW-DF2": 8.86}], "agreement": {"margin": 0.1, "all methods": {"on_each_member's_sign": {"agree": 11, "disagree": 0}, "on_each_pair's_order": {"agree": 52, "disagree": 0, "too_close_to_tell": 3}}, "rev-vdW-DF2 against r²SCAN": {"on_each_member's_sign": {"agree": 11, "disagree": 0}, "on_each_pair's_order": {"agree": 53, "disagree": 0, "too_close_to_tell": 2}, "mean_difference": -0.0291, "mean_absolute_difference_as_percent_of_the_mean_size": 1.0, "mean_absolute_difference_in_changes_between_members_as_percent_of_their_mean_size": 2.9}, "HSE06 against r²SCAN": {"on_each_member's_sign": {"agree": 9, "disagree": 0}, "on_each_pair's_order": {"agree": 33, "disagree": 0, "too_close_to_tell": 3}, "mean_difference": -0.267, "mean_absolute_difference_as_percent_of_the_mean_size": 3.7, "mean_absolute_difference_in_changes_between_members_as_percent_of_their_mean_size": 6.0}}}, {"quantity": "its charge with the Fermi level in mid-gap", "methods_and_checks": ["Each member is one guest atom in a supercell at one k-point, corrected for the cell's size, and usually by a larger cell in r²SCAN, which in narrow gaps has four. With VASP its structures were searched for in PBEsol and relaxed in r²SCAN, with rVV10 where that is named. The hybrids HSE06 and DD-RSH-CAM, in our DFT code, start mainly from those and from each other's, and r²SCAN's levels are set against HSE06's band edges, so the three aren't independent. Spin–orbit coupling is left out. Where an element has several sites, members may be on different ones. A value that isn't settled is left out, and the members' own records have further doubts. On 104 measured levels r²SCAN was 14% of the gap off on average, which passed our mark. It missed on 3d metals on a site and in Ge. On 105 measured levels HSE06 was 13% of the gap off on average, which passed our mark. It missed on 3d metals on a site, on interstitials and in Ge. On 98 measured levels DD-RSH-CAM was 16% of the gap off on average, which passed our mark. It missed on 3d metals on a site, on interstitials, in Ge, on single acceptors, on interstitial hydrogen and on 3d metals. The tests of the method as it's run here weren't blind: the calculation, and our rules for which values count, were refined after results on those cases had been seen, though nothing was fitted to them. In earlier blind tests against measurement, all three passed our mark on hydrogen and missed it on single donors, and r²SCAN passed it on 3d metals and missed it on single acceptors. In the tallies, a charge of 0 or two equal charges count as too close to tell."], "members": [{"member": "H", "r²SCAN": 1.0, "HSE06": 1.0, "DD-RSH-CAM": 1.0}, {"member": "B", "r²SCAN": 0.0}, {"member": "C", "r²SCAN": -1.0}, {"member": "N", "r²SCAN": -1.0, "HSE06": -1.0, "DD-RSH-CAM": -1.0}, {"member": "F", "note": "HSE06 isn't given the part of the larger supercell's change that it has already gained.", "r²SCAN": 1.0, "HSE06": 1.0, "DD-RSH-CAM": 1.0}, {"member": "P", "note": "It was also given starting structures that our other runs suggested, which other members may have lacked.", "r²SCAN": -1.0, "HSE06": -1.0, "DD-RSH-CAM": -1.0}, {"member": "S", "note": "It was also given starting structures that our other runs suggested, which other members may have lacked.", "r²SCAN": 0.0, "HSE06": 0.0, "DD-RSH-CAM": 0.0}, {"member": "Cl", "r²SCAN": 1.0, "HSE06": 1.0, "DD-RSH-CAM": 1.0}, {"member": "As", "r²SCAN": 0.0, "HSE06": -1.0, "DD-RSH-CAM": 0.0}, {"member": "Se", "r²SCAN": 0.0, "HSE06": 0.0, "DD-RSH-CAM": 0.0}, {"member": "Br", "r²SCAN": 1.0, "HSE06": 1.0, "DD-RSH-CAM": 1.0}], "agreement": {"all methods": {"on_each_member's_sign": {"agree": 6, "disagree": 0, "too_close_to_tell": 3}, "on_each_pair's_order": {"agree": 24, "disagree": 0, "too_close_to_tell": 12}}, "HSE06 against r²SCAN": {"on_each_member's_sign": {"agree": 6, "disagree": 0, "too_close_to_tell": 3}, "on_each_pair's_order": {"agree": 24, "disagree": 0, "too_close_to_tell": 12}, "mean_difference": -0.111, "mean_absolute_difference_as_percent_of_the_mean_size": 16.7, "mean_absolute_difference_in_changes_between_members_as_percent_of_their_mean_size": 23.5}, "DD-RSH-CAM against r²SCAN": {"on_each_member's_sign": {"agree": 6, "disagree": 0, "too_close_to_tell": 3}, "on_each_pair's_order": {"agree": 26, "disagree": 0, "too_close_to_tell": 10}, "mean_difference": 0.0, "mean_absolute_difference_as_percent_of_the_mean_size": 0.0, "mean_absolute_difference_in_changes_between_members_as_percent_of_their_mean_size": 0.0}}}, {"quantity": "the distance from the guest to its nearest atom at that charge, in Å", "methods_and_checks": ["It is VASP's, in the first supercell, after a search in PBEsol, and wasn't checked against measurement. Each functional relaxes from the last one's structure, and stops once it's predicted to gain under 8 meV more (16 in r²SCAN, after its first step), so distances may be a few hundredths of an Å off its own minimum, or still the last one's."], "members": [{"member": "H", "r²SCAN": 1.76}, {"member": "B", "r²SCAN": 1.84}, {"member": "C", "r²SCAN": 1.67}, {"member": "N", "r²SCAN": 1.59}, {"member": "F", "note": "HSE06 isn't given the part of the larger supercell's change that it has already gained.", "r²SCAN": 1.8}, {"member": "P", "note": "It was also given starting structures that our other runs suggested, which other members may have lacked.", "r²SCAN": 1.89}, {"member": "S", "note": "It was also given starting structures that our other runs suggested, which other members may have lacked.", "r²SCAN": 1.92}, {"member": "Cl", "r²SCAN": 1.98}, {"member": "As", "r²SCAN": 1.97}, {"member": "Se", "r²SCAN": 1.99}, {"member": "Br", "r²SCAN": 2.05}]}]}